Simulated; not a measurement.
{"formula": "KAgPuBr5", "space_group": "C2/c", "property": "band gap", "method": {"name": "HSE06, without phonons or spin–orbit coupling", "program": "dft", "known_error": "We have no test on such magnets, and in our tests on four magnetic dioxides of actinides HSE06 missed the measured gap by 0.3 eV on average."}, "notes": ["Spin–orbit coupling, which is left out, splits a partly filled f shell, and may change this gap markedly.", "Coordinates of k are in the reciprocal axes of the conventional cell.", "The remaining notes are on the crystal's structure and ground state.", "A partly filled 5f shell has several states in r²SCAN, and a calculation can end in one that is up to 0.1 eV per atom above the lowest, with another gap and another ranking of the magnetic orders.", "r²SCAN puts the filled 5f levels of plutonium too high and the empty ones too low, so the real gap may be much wider than r²SCAN's, as it was by 1.5 to 2 eV in our tests of three dioxides.", "r²SCAN+rVV10 can choose the wrong magnetic order, or give one to a crystal that really has none."], "caution": "The crystal's structure or ground state is in some doubt; see the notes after the results.", "structure": {"cell": {"a": 9.042, "b": 12.508, "c": 10.29, "beta": 109.75}, "sites": [["K", "4e", 0, 0.3728, 0.25], ["Ag", "4e", 0, 0.675, 0.25], ["Pu", "4a", 0, 0, 0], ["Br", "4e", 0, 0.1055, 0.25], ["Br", "8f", 0.1389, 0.1968, 0.6188], ["Br", "8f", 0.1858, 0.4322, 0.9709]], "relaxed_in": "r²SCAN+rVV10", "starting_structure": "a calculated one from the Alexandria database"}, "values": {"band_gap_eV": 3.19, "gap_type": "direct", "valence_top_at": "Γ", "conduction_bottom_at": "Γ", "least_direct_gap_eV": 3.19, "band_gap_with_spin_orbit_eV": null}, "ground_state": {"method": "r²SCAN+rVV10", "program": "dft", "energy_above_hull_meV_per_atom": 72, "band_gap_eV": 0.95, "band_gap_with_spin_orbit_eV": 0.8, "magnetic_order": "ferromagnetic", "kind_of_order_is_decided_in_this_method": false}, "notes_on_the_results": {"notes": ["Both edges belong to the majority spin.", "The conduction bands are as low at the zone-boundary point k = (0.5, 0.5, 0), to within 0.01 eV.", "HSE06 with spin–orbit coupling isn't set up here for magnets. The change that the coupling makes in r²SCAN+rVV10 would leave a gap of 3.04 eV, but what it does to this partly filled shell there needn't hold in HSE06.", "The remaining notes are on the crystal's structure and ground state.", "The ground state's moments on plutonium are the spins alone, without the orbital moments that spin–orbit coupling brings. The real moments on plutonium, and their order, may be quite different, or they may vanish.", "The magnetic order is undecided, since the lowest states are too close to rank with confidence."]}, "run_times": {"this_property": ["HSE06 single point with band energies (16 atoms, 18 k-points, bands at 7 k-points, spin-polarised): 13 min on 16 vCPUs (Intel Xeon).", "HSE06 single point with band energies (16 atoms, 18 k-points, bands at 7 k-points, spin-polarised): 6.4 min on 32 vCPUs (Intel Xeon).", "PBEsol+U single point, 2 runs (16 atoms, 9 k-points, spin-polarised): 41 s to 2.3 min each on 4 vCPUs (Intel Xeon).", "PBEsol+U search for the lowest filling of the orbitals (16 atoms, 9 k-points, spin-polarised, light settings): 3.9 min on 4 vCPUs (Intel Xeon).", "Together these used 7.3 vCPU-hours."]}}